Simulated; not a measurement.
{"reaction": "[Fe(H₂O)₆]³⁺ + CH₄N₂S ⇌ [Fe(CH₄N₂S)(H₂O)₅]³⁺ + H₂O", "what": "Binding of CH₄N₂S, to give Fe(III) with 1 × thiourea, at a net charge of +3", "ligand": {"name": "thiourea", "as_a_neutral_molecule": "CH₄N₂S", "SMILES_without_its_movable_protons,_and_with_its_donors_numbered": "NC(N)=[S:1]"}, "about": "An equilibrium in water at 25 °C and infinite dilution, of the sort that decides what wet etches, cleans and polishes dissolve and keep in solution. A complex here has one central atom, and is given in its lowest form found, with whatever number of bound waters that has. Ions and ligands are crossed to fill series, so many of these species would really precipitate, polymerise or react further, or form too slowly to be seen, and none of that is considered.", "series": ["Binding of CH₄N₂S, to give M(III) with 1 × thiourea, at a net charge of +3", "Binding of L, with a charge of 0, to give Fe(III) with 1 × L, at a net charge of +3", "Binding of CH₄N₂S, to give Fe(III) with n × thiourea, at a net charge of +3"], "method": {"solvent": "There are two models of the water, both inside a continuum. The fuller one gives each solute 12 explicit outer waters, beyond any that are bound to its centre. The other has no outer waters. The continuum has no hydrogen bonds, and hydrates small or highly charged ions too weakly, so without outer waters a reaction that neutralises charge is often too favourable by many powers of ten.", "structures": "The learned potential OrbMol-v2, with a cheap continuum and corrections from DFT, searched the number of bound waters, the donors, the protons' places, the shape and the conformation. The lowest forms were then relaxed in B3LYP-D4 by PySCF, in C-PCM water with SMD's radii, with def2-SVP on H to F, def2-TZVP on heavier atoms (less the main groups' f functions), and diffuse functions on N, chalcogens and halogens. They were ranked by their free energy in ωB97M-V, the main method, less 8 kJ/mol for each bound water, which is our estimate of its gain from outer waters. The lowest was given outer waters, as were any close second and any likely form with one or two more bound waters, which may last only among outer ones. The lowest of those was then taken, by that method and the potential's vibrations, or by DFT's own where those were in doubt. It's used in every method. The model with no outer waters uses the form from which that cluster was begun, which needn't be its own lowest. Except under its clusters, a species is described below as it is with no outer waters.", "outer_waters": "The learned potential searched about 250 arrangements of the outer waters on that form, and B3LYP-D4 relaxed the whole of the likeliest cluster in which the solute keeps its protons and ligands. Its vibrations are from one-sided differences of DFT's forces, less the potential's estimate of their anharmonic error. A solute X has the chemical potential of X(H₂O)₁₂, less that of (H₂O)₁₂ at a twelfth of the liquid's concentration. One minimum so stands for the liquid's many arrangements. Bound waters may come off as it relaxes, which leaves more than 12 outer ones, and those further ones are subtracted at water's own chemical potential. The solute's conformation isn't searched again among the waters, so it may keep an inner hydrogen bond that they would really open. A free ligand, or an ion with only water's ligands, usually has the mean of two or three independent searches. Any CCSD(T) value with outer waters is ωB97M-V's, plus what CCSD(T) changes in the reaction without them, in which each proton is for this counted as H₃O⁺ less H₂O. There is none if a species has another form among the waters.", "free_energies": "All methods share the terms for nuclear motion: a rigid rotor with B3LYP-D4's unscaled harmonic vibrations, from differences of its forces, with Grimme's free-rotor entropy for modes under about 100 cm⁻¹. Small imaginary wavenumbers, which waters' nearly free turns often give, count as real. The terms include the spin's multiplicity and the symmetry number, which for a complex and its clusters is that of its donors on the nearest ideal polyhedron, halved if it's chiral and its ligand isn't. A linear complex has the whole molecule's, if that is larger. Other forms, conformers and orbital degeneracy aren't counted. Solutes are at 1 mol/L, and water is the pure liquid.", "stand_ins": "So it searched again, with a closed-shell element standing in for the centre, for the forms of [Fe(CH₄N₂S)(H₂O)₅]³⁺. DFT relaxed both results with the real element, and the second was taken if it was clearly lower or a new form.", "energies": "Final energies are single points by PySCF, in the def2-TZVPD basis with density fitting, in SMD's continuum of water at 25 °C, with SMD18's radii for Br and I and at least 2 Å for each metal. Elements past Kr have def2's scalar-relativistic core potentials, and there is no other relativity, no spin–orbit coupling and no counterpoise correction. The second continuum is C-PCM, with 1.2 times the van der Waals radii (1.32 Å for H, and at least 2.4 Å for metals) and no surface tensions. The values in a vacuum are on the same structures. There most ions with two or more negative charges don't bind their last electrons, which only the basis holds in. Open shells are unrestricted. Several fillings of the centre's open shell were tried where its levels lie close.", "water": "With outer waters, a water molecule's chemical potential is the step from (H₂O)₁₂ to (H₂O)₁₃, by the means of about 16 searches of each. Without them, it's that of one molecule in the continuum, at 55.34 mol/L.", "properties": "Charges, spins and Wiberg's bond orders are of ωB97M-V's orbitals in SMD, in intrinsic atomic orbitals that are built on the free atoms' Hartree–Fock orbitals. The frontier levels are that calculation's too, where the lowest empty one is often a diffuse state, and the dipole is about the centre of mass.", "tests": "Of 464 species that were searched again with twice the starts, 13 came out over 14 kJ/mol lower with outer waters, which is 2.5 powers of ten in a constant, and 13 as much higher. The largest fall was 25 kJ/mol. Of 925 searches of outer waters on ions that had several, 1 ended over 25 kJ/mol above their middle one, or the lower of two. Such a stray is left out, but wouldn't be noticed in a complex with a ligand, which nearly always has only one. In 189 reactions with no outer waters, ωB97M-V/def2-QZVPPD was 2.9 kJ/mol from the main method on average (4.2% of their free energies' mean size). In 189 reactions with no outer waters, ωB97M-V by Psi4 was 0.9 kJ/mol from the main method on average (1.3% of their free energies' mean size).", "runs": "The runs below include those on rival forms, whose warnings needn't apply to the forms that are used."}, "doubts": ["Some of these results are doubtful; see the notes after them."], "results": [{"model": "with 12 outer waters", "equation": "[Fe(H₂O)₆]³⁺ + CH₄N₂S ⇌ [Fe(CH₄N₂S)(H₂O)₅]³⁺ + H₂O", "known_error": "Against 553 binding constants that were measured, or follow from measured constants, ωB97M-V's values with 12 outer waters were 2.5 powers of ten off on average (50% of their mean size), with a mean error of +1.8. The other methods' average misses were: PBE0-D3(BJ) 3.3, r²SCAN-D4 2.9, CCSD(T) 2.5 (on 131). Between like-charged cases that differ only in the ion or the ligand, the 2741 changes were off by 67% of their measured mean size, and 92% of the 1754 of a power of ten or more had the right sign. Within one oxidation state, the 2708 changes were off by 67% of their measured mean size, and 92% of the 1736 of a power of ten or more had the right sign. The check of ωB97M-V, whose marks were 2 powers of ten, 50% and 85%, was missed. For the 270 with a ligand that we class, like this one, as binding by one donor, the mean error was +0.3, with a standard deviation of 1.9. For the 19 with this ion, the mean error was +2.4, with a standard deviation of 4.2. Too few have this case's charges or this ligand to give an error for those.", "scatter": "Independent searches of one solute's outer waters scatter by about 6 kJ/mol, which here is a standard deviation of about 1.3 in the value.", "log₁₀ K of binding": {"ωB97M-V": -0.6, "PBE0-D3(BJ)": 0.6, "r²SCAN-D4": 1.0}, "agreement": "The 3 methods differ in sign, and span 1.6. They share the structures and the model of the water, whose errors aren't in that spread."}, {"model": "with no outer waters", "equation": "[Fe(H₂O)₆]³⁺ + CH₄N₂S ⇌ [Fe(CH₄N₂S)(H₂O)₅]³⁺ + H₂O", "known_error": "Against 553 binding constants that were measured, or follow from measured constants, ωB97M-V's values with no outer waters were 9.3 powers of ten off on average (185% of their mean size), with a mean error of +9.3. The other methods' average misses were: PBE0-D3(BJ) 10.0, r²SCAN-D4 10.1, LC-ωPBE-D3(BJ) 10.4, CCSD(T) 9.1 (on 188). Between like-charged cases that differ only in the ion or the ligand, the 2741 changes were off by 121% of their measured mean size, and 93% of the 1754 of a power of ten or more had the right sign. Within one oxidation state, the 2708 changes were off by 120% of their measured mean size, and 93% of the 1736 of a power of ten or more had the right sign. The check of ωB97M-V, whose marks were 2 powers of ten, 50% and 85%, was missed. For the 270 with a ligand that we class, like this one, as binding by one donor, the mean error was +6.9, with a standard deviation of 5.1. For the 19 with this ion, the mean error was +18.2, with a standard deviation of 9.7. Too few have this case's charges or this ligand to give an error for those.", "log₁₀ K of binding": {"ωB97M-V": 2.6, "PBE0-D3(BJ)": 4.6, "r²SCAN-D4": 5.1, "LC-ωPBE-D3(BJ)": 4.7}, "agreement": "The 4 methods agree in sign, and span 2.5, or 96% of ωB97M-V's value. They share the structures and the model of the water, whose errors aren't in that spread.", "in_another_continuum": {"ωB97M-V in C-PCM": 6.3}}], "free_energy's_parts_kJ_per_mol": {"ωB97M-V energy in a vacuum": -254.2, "ωB97M-V SMD solvation": 224.5, "B3LYP-D4 nuclear motion, with spin and symmetry": 15.0, "total with no outer waters": -14.6, "ωB97M-V change to the model with outer waters": 18.0, "total with 12 outer waters": 3.3}, "species": [{"species": "[Fe(H₂O)₆]³⁺", "spin": "sextet", "spins_tried": ["sextet"], "ωB97M-V_⟨S²⟩": 8.754, "coordination_number": 6, "shape": "octahedral", "bonds_to_the_centre": [{"donor": "H₂O", "B3LYP-D4_lengths_Å": [2.031, 2.032, 2.033, 2.034, 2.035, 2.036], "ωB97M-V_bond_orders": [0.27, 0.26, 0.27, 0.27, 0.27, 0.27]}], "ωB97M-V_charges_e": {"Fe": 2.03, "H₂O, on average": 0.16}, "ωB97M-V_spin_on_the_centre": 4.42, "most_positive_proton": {"on": "O", "ωB97M-V_charge_e": 0.46, "B3LYP-D4_bond_length_Å": 0.974}, "ωB97M-V_levels_eV": {"highest filled": -12.939, "lowest empty": -2.692}, "ωB97M-V_dipole_D": 3.85, "ωB97M-V_SMD_solvation_energy_kJ_per_mol": -1959.8, "B3LYP-D4_zero_point_energy_kJ_per_mol": 389.2, "symmetry_number": 24, "searched": {"relaxations by the learned potential": 264, "constitutions ranked by DFT": 7, "forms that DFT began to relax": 4}, "its_clusters_with_outer_waters": [{"hydrogen_bonds_given_to_the_outer_waters": 12, "hydrogen_bonds_taken_from_them": 2, "ωB97M-V_charge_on_them_e": 1.03, "B3LYP-D4_bonds_to_the_centre_Å": {"H₂O": [2.023, 2.024, 2.038, 2.044, 2.055, 2.057]}, "ωB97M-V_chemical_potential_less_that_with_no_outer_waters_kJ_per_mol": -102.1}, {"hydrogen_bonds_given_to_the_outer_waters": 12, "hydrogen_bonds_taken_from_them": 1, "ωB97M-V_charge_on_them_e": 1.04, "B3LYP-D4_bonds_to_the_centre_Å": {"H₂O": [2.01, 2.022, 2.025, 2.03, 2.066, 2.083]}, "ωB97M-V_chemical_potential_less_that_with_no_outer_waters_kJ_per_mol": -101.3}, {"hydrogen_bonds_given_to_the_outer_waters": 12, "hydrogen_bonds_taken_from_them": 1, "ωB97M-V_charge_on_them_e": 1.06, "B3LYP-D4_bonds_to_the_centre_Å": {"H₂O": [2.021, 2.022, 2.025, 2.046, 2.066, 2.074]}, "ωB97M-V_chemical_potential_less_that_with_no_outer_waters_kJ_per_mol": -102.6}]}, {"species": "CH₄N₂S", "spin": "singlet", "most_positive_proton": {"on": "N", "ωB97M-V_charge_e": 0.351, "B3LYP-D4_bond_length_Å": 1.014}, "ωB97M-V_most_negative_donor's_charge_e": -0.47, "ωB97M-V_levels_eV": {"highest filled": -8.419, "lowest empty": 1.038}, "ωB97M-V_dipole_D": 8.15, "ωB97M-V_SMD_solvation_energy_kJ_per_mol": -62.2, "B3LYP-D4_zero_point_energy_kJ_per_mol": 157.9, "symmetry_number": 2, "searched": {"relaxations by the learned potential": 88, "constitutions ranked by DFT": 1, "forms that DFT began to relax": 2}, "its_clusters_with_outer_waters": [{"hydrogen_bonds_given_to_the_outer_waters": 1, "hydrogen_bonds_taken_from_them": 2, "ωB97M-V_charge_on_them_e": -0.07, "ωB97M-V_chemical_potential_less_that_with_no_outer_waters_kJ_per_mol": 8.3}, {"hydrogen_bonds_given_to_the_outer_waters": 2, "hydrogen_bonds_taken_from_them": 2, "ωB97M-V_charge_on_them_e": -0.05, "ωB97M-V_chemical_potential_less_that_with_no_outer_waters_kJ_per_mol": 14.5}, {"hydrogen_bonds_given_to_the_outer_waters": 3, "hydrogen_bonds_taken_from_them": 3, "ωB97M-V_charge_on_them_e": -0.05, "ωB97M-V_chemical_potential_less_that_with_no_outer_waters_kJ_per_mol": 12.9}]}, {"species": "[Fe(CH₄N₂S)(H₂O)₅]³⁺", "spin": "sextet", "spins_tried": ["sextet"], "ωB97M-V_⟨S²⟩": 8.758, "coordination_number": 6, "shape": "octahedral", "opposite_each_other": ["H₂O and H₂O", "H₂O and H₂O", "H₂O and S of CH₄N₂S"], "bonds_to_the_centre": [{"donor": "S of CH₄N₂S", "B3LYP-D4_lengths_Å": [2.353], "ωB97M-V_bond_orders": [0.63]}, {"donor": "H₂O", "B3LYP-D4_lengths_Å": [2.055, 2.063, 2.072, 2.074, 2.132], "ωB97M-V_bond_orders": [0.25, 0.24, 0.24, 0.24, 0.18]}], "ωB97M-V_charges_e": {"Fe": 1.86, "CH₄N₂S": 0.43, "H₂O, on average": 0.14}, "ωB97M-V_spin_on_the_centre": 4.29, "most_positive_proton": {"on": "O", "ωB97M-V_charge_e": 0.456, "B3LYP-D4_bond_length_Å": 0.974}, "ωB97M-V_levels_eV": {"highest filled": -10.235, "lowest empty": -2.581}, "ωB97M-V_dipole_D": 11.15, "ωB97M-V_SMD_solvation_energy_kJ_per_mol": -1766.7, "B3LYP-D4_zero_point_energy_kJ_per_mol": 489.1, "symmetry_number": 4, "searched": {"relaxations by the learned potential": 396, "constitutions ranked by DFT": 18, "forms that DFT began to relax": 12}, "B3LYP-D4_harmonic_wavenumbers_cm⁻¹": "27 54 64 78 89 99 124 134 143 148 151 164 168 174 179 188 199 265 294 326 329 333 347 380 384 400 413 422 427 444 463 484 503 576 598 626 651 665 669 694 710 1058 1113 1409 1534 1560 1570 1573 1582 1584 1609 1655 3512 3526 3650 3651 3712 3716 3720 3722 3728 3792 3798 3801 3802 3805", "B3LYP-D4_atoms_Å": "Fe 0.000 0.000 0.000; N -1.298 3.367 -1.705; C -1.702 2.110 -1.727; N -1.954 1.475 -2.857; S -1.967 1.277 -0.196; H -1.111 3.842 -0.826; H -1.171 3.894 -2.570; H -2.265 0.507 -2.856; H -1.833 1.938 -3.759; O 0.985 1.314 1.263; O -0.677 -1.516 -1.242; O -0.840 -0.887 1.662; O 1.713 -1.228 0.322; O 0.992 0.823 -1.600; H 1.937 1.163 1.395; H 0.856 2.277 1.207; H -1.619 -1.751 -1.293; H -0.177 -2.351 -1.246; H -0.392 -0.776 2.519; H -1.115 -1.818 1.599; H 2.258 -1.421 -0.460; H 1.559 -2.081 0.764; H 1.837 1.277 -1.436; H 1.098 0.293 -2.409", "its_clusters_with_outer_waters": [{"hydrogen_bonds_given_to_the_outer_waters": 12, "hydrogen_bonds_taken_from_them": 2, "ωB97M-V_charge_on_them_e": 0.9, "B3LYP-D4_bonds_to_the_centre_Å": {"S of CH₄N₂S": [2.388], "H₂O": [2.017, 2.04, 2.082, 2.096, 2.131]}, "ωB97M-V_chemical_potential_less_that_with_no_outer_waters_kJ_per_mol": -81.1}], "the_first_cluster's_B3LYP-D4_atoms_Å": "Fe 0.000 0.000 0.000; N -1.834 3.330 -0.847; C -2.059 2.122 -1.330; N -2.199 1.896 -2.627; S -2.248 0.775 -0.214; H -1.635 3.454 0.159; H -1.716 4.124 -1.476; H -2.310 0.936 -2.975; H -2.099 2.655 -3.300; O 0.354 1.164 1.707; O -0.094 -1.208 -1.641; O -0.845 -1.492 1.180; O 1.932 -0.802 0.410; O 0.831 1.414 -1.173; H 1.314 1.377 1.821; H -0.151 2.035 1.781; H -0.872 -1.171 -2.256; H 0.312 -2.116 -1.686; H -0.687 -1.342 2.146; H -0.516 -2.414 1.003; H 2.433 -1.190 -0.357; H 1.987 -1.451 1.160; H 1.287 2.208 -0.754; H 1.435 1.074 -1.901; O 2.499 0.498 -3.003; H 2.769 -0.384 -2.656; H 2.080 0.319 -3.859; O -2.183 -0.946 -3.316; H -2.979 -1.440 -3.062; H -1.997 -1.218 -4.229; O 0.952 5.394 1.417; H 1.505 5.718 2.146; H 0.648 6.193 0.957; O 2.208 3.394 -0.120; H 1.754 4.104 0.385; H 2.663 2.850 0.557; O 0.036 -0.817 3.642; H -0.440 -0.697 4.478; H 0.150 0.074 3.247; O -0.936 3.435 1.838; H -0.304 4.190 1.813; H -1.529 3.572 2.616; O 3.158 -1.855 -1.727; H 2.556 -2.633 -1.813; H 4.060 -2.205 -1.658; O 1.090 -3.601 -1.640; H 0.792 -4.304 -2.236; H 0.852 -3.882 -0.720; O 1.968 -2.451 2.551; H 1.379 -1.934 3.148; H 2.789 -2.614 3.041; O 0.340 -3.912 0.936; H -0.079 -4.704 1.307; H 1.015 -3.618 1.593; O 3.059 1.424 1.637; H 3.660 1.288 2.385; H 2.977 0.560 1.179; O -2.633 3.797 3.966; H -3.433 3.251 3.892; H -2.244 3.542 4.818"}], "notes_on_the_results": {"doubts": ["CH₄N₂S: In a cluster with outer waters: It has an imaginary wavenumber of 118i cm⁻¹, which was counted as real, so it may not be a minimum."]}, "run_times": ["a search by a learned potential (OrbMol-v2, with a cheap continuum), with single points by B3LYP-D4 in C-PCM water in PySCF, 3 runs (3 to 22 atoms): 18 to 140 s each on 8 vCPUs (AMD EPYC, Intel Xeon).", "relaxation of the likeliest forms by B3LYP-D4 in C-PCM water, in PySCF (22 atoms): 554 s on 8 vCPUs (AMD EPYC).", "a search by a learned potential (OrbMol-v2, with a cheap continuum), with single points and forces by B3LYP-D4 in C-PCM water in PySCF, 3 runs (22 to 27 atoms): 166 to 508 s each on 8 vCPUs (AMD EPYC).", "relaxation of the likeliest forms by B3LYP-D4 in C-PCM water, in PySCF, 2 runs (3 to 8 atoms): 17 to 31 s each on 4 vCPUs (AMD EPYC).", "vibrations by B3LYP-D4 in C-PCM water, in PySCF, 2 runs (3 to 8 atoms): 5 to 77 s each on 4 vCPUs (AMD EPYC).", "def2-TZVPD single points in PySCF, in four functionals in SMD water, and in ωB97M-V also in C-PCM and a vacuum, 8 runs (3 to 27 atoms): 11 to 1,696 s each on 4 vCPUs (AMD EPYC).", "vibrations by B3LYP-D4 in C-PCM water, in PySCF, 2 runs (19 to 24 atoms): 302 to 1,267 s each on 16 vCPUs (AMD EPYC, Intel Xeon).", "a search of outer waters by a learned potential (OrbMol-v2, with a cheap continuum), 7 runs (44 to 60 atoms): 689 to 1,461 s each on 32 vCPUs (AMD EPYC).", "relaxation with outer waters by B3LYP-D4 in C-PCM water, in PySCF, 6 runs (44 to 55 atoms): 279 to 1,444 s each on 16 vCPUs (AMD EPYC, Intel Xeon).", "vibrations with outer waters by B3LYP-D4 in C-PCM water, in PySCF, 16 runs (44 to 60 atoms): 1,259 to 4,105 s each on 32 vCPUs (AMD EPYC, Intel Xeon).", "def2-TZVPD single points in PySCF, in three functionals in SMD water, 6 runs (44 to 55 atoms): 556 to 1,897 s each on 16 vCPUs (AMD EPYC, Intel Xeon).", "relaxation of the likeliest forms by B3LYP-D4 in C-PCM water, in PySCF, 2 runs (24 to 27 atoms): 893 to 1,162 s each on 16 vCPUs (AMD EPYC).", "a search by a learned potential (OrbMol-v2, with a cheap continuum and a closed-shell stand-in for the centre), with single points and forces by B3LYP-D4 in C-PCM water in PySCF (24 atoms): 511 s on 8 vCPUs (AMD EPYC).", "relaxation with outer waters by B3LYP-D4 in C-PCM water, in PySCF (60 atoms): 1,378 s on 32 vCPUs (AMD EPYC).", "def2-TZVPD single points in PySCF, in three functionals in SMD water (60 atoms): 1,440 s on 32 vCPUs (AMD EPYC)."]}